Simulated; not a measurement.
{"formula": "Sc3TiNb3N8", "space_group": "R-3m", "property": "Bader charges", "method": {"name": "r²SCAN, with Bader's analysis of the density", "program": "our DFT code", "known_error": "In our tests on over 100 crystals, our DFT code's and VASP's mean charges of an element differed by 0.01 e in the median, and by about 0.3 e at most, in perchlorates, where our DFT code's match a calculation with all the electrons."}, "notes": ["Sites are numbered by element in the order of the structure's list, and are given only where an element's atoms differ by 0.05 e or more.", "A Bader charge is not an oxidation state: in a salt it's usually smaller, and in an alloy it also counts how the atoms share the space.", "Our own script averages the atoms' charges, and gives any maximum of the density on a bond between two like atoms of a non-metal or metalloid to those atoms.", "Electrons between the atoms, as in an electride, count as an atom's unless the density has a maximum there."], "values": {"mean_charges_e": {"Sc": 1.84, "Ti": 2.0, "Nb": 2.12, "N": -1.73}, "charges_of_unlike_sites_e": {"N1": -1.84, "N2": -1.7}, "mean_basin_volumes_Å3": {"Sc": 8.7, "Ti": 7.1, "Nb": 10.7, "N": 12.9}}, "structure": {"cell": {"a": 6.144, "c": 15.475}, "sites": [["Sc", "9d", 0.5, 0, 0.5], ["Ti", "3a", 0, 0, 0], ["Nb", "9e", 0.5, 0, 0], ["N", "6c", 0, 0, 0.2499], ["N", "18h", 0.1604, 0.8396, 0.0761]], "relaxed_in": "r²SCAN", "starting_structure": "a calculated one from the Alexandria database"}, "ground_state": {"method": "r²SCAN", "program": "our DFT code", "energy_above_hull_meV_per_atom": 80, "magnetic_order": "none"}, "run_times": {"this_property": ["Our DFT code, r²SCAN single point with Bader charges (15 atoms, 8×8×8 k-mesh): 24 s on 4 vCPUs (AMD EPYC)."]}}